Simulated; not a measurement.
{"formula": "Ti2Ir", "space_group": "I4/mmm", "property": "surface energy and work function", "of": {"face": "(0 0 1)", "termination": "half a plane of Ir, with Ti at 1.58 Å beneath it as cut"}, "method": {"name": "r²SCAN on a slab", "program": "dft", "known_error": "In our r²SCAN tests, work functions were 0.2 eV too low on average and up to 0.7 (37 faces of 16 crystals), and five elements' mean surface energies within 21% of measurement; compounds' are untested."}, "notes": ["The surface stress is rough: in our test on one face of a metal, it went from 0.8 to 1.9 N/m with the mesh and the thickness.", "The cut leaves half of one plane on each side, and a face that ends in a whole plane can have very different values.", "The cut breaks 53.4 Ti–Ir (2.68 to 3.30 Å), 21.3 Ir–Ir (3.06 Å) and 10.7 Ti–Ti (3.16 Å) bonds per nm², for the two new faces together.", "The slab is bare and stoichiometric. A learned potential (PET-OMat) chose its cut and starting positions, from which r²SCAN relaxed it. A reconstruction may have been missed, and no other thickness was tried.", "The values leave out spin–orbit coupling."], "caution": "The crystal's structure or ground state is in some doubt; see the notes after the results.", "values": {"surface_energy_J_per_m2": 2.64, "work_function_eV": 3.58, "tensile_surface_stress_averaged_over_directions_N_per_m": 1.8, "outer_atoms_move_out_from_slab_middle_A": {"Ir": -0.29}}, "structure": {"cell": {"a": 3.061, "c": 9.756}, "sites": [["Ti", "4e", 0, 0, 0.3378], ["Ir", "2a", 0, 0, 0]], "relaxed_in": "r²SCAN", "starting_structure": "a calculated one, made by putting other elements into a structure from the Materials Project or the Crystallography Open Database and relaxing it with the learned potential PET-OMat", "slab": {"atoms": 18, "thickness_A": 14.6, "surface_cell": {"a": 4.33, "b": 4.33, "gamma": 90.0}}}, "ground_state": {"method": "r²SCAN", "program": "dft", "energy_above_hull_meV_per_atom": 0, "magnetic_order": "none"}, "notes_on_the_results": {"notes": ["Another cut of this face gives 2.79 J/m².", "The remaining notes are on the crystal's structure and ground state.", "Learned potentials relaxed some other structures of this formula and put them higher, and DFT didn't calculate them, so one may still be lower."]}, "run_times": {"this_property": ["The learned potential PET-OMat, first guess at the structure, which DFT may not use (3 atoms): 11 s on 4 vCPUs (Intel Xeon).", "The learned potential PET-OMat, screening and relaxations of candidate slabs, 3 runs (at most 112 atoms): from 16 s (1 face) to 84 s (13 faces) on 16 vCPUs, summing to 2.0 min.", "r²SCAN relaxation in a fixed cell, 2 runs (cell with vacuum): 21 s (21 atoms, 81 k-points, 4 steps) and 42 s (15 atoms, 84 k-points, 5 steps) on 16 vCPUs (AMD EPYC).", "r²SCAN relaxation in a fixed cell, 2 runs (cell with vacuum): 29 s (9 atoms, 144 k-points, 6 steps) and 66 s (18 atoms, 81 k-points, 4 steps) on 4 vCPUs (Intel Xeon 6975P-C).", "r²SCAN single point, 2 runs (cell with vacuum): 20 s (15 atoms, 198 k-points) and 42 s (21 atoms, 169 k-points) on 16 vCPUs.", "r²SCAN single point, 6 runs: from 16 s (3 atoms, 4,536 k-points) to 78 s (18 atoms, 169 k-points, cell with vacuum) on 4 vCPUs, summing to 4.3 min.", "Together these used 90 vCPU-minutes.", "These runs were for 4 cuts of its faces together."]}}